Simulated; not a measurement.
{"formula": "WIr2Zn", "space_group": "P4/mmm", "property": "orbital make-up of the electronic states", "method": {"name": "r²SCAN, with Löwdin's projections of the states", "program": "our DFT code", "known_error": "In our tests on 61 crystals, our DFT code and VASP agreed within 0.05 eV on a centre and 1 point on a share nine times in ten, but another choice of orbitals often changes a share by 10 to 60% of itself, and typically moves a centre by 0.1 eV, or by 0.3 for an early metal's d and 0.7 for a metal's p."}, "notes": ["Our DFT code projects the states on free atoms' orbitals, made orthogonal by Löwdin's method, and our own script averages over energy, so counts and shares are approximate.", "A shell's centre is the mean energy of the middle 80% of its filled states, over all its element's atoms, and its marks are the means around their 10% and 90% points. Its count includes its share of the bonds, so a formally empty shell has one too.", "In our tests against measurement (in arXiv:1505.05245 and arXiv:2007.11150), r²SCAN put the d states of Zn and Cd 1.6 to 3.2 eV too high.", "Energies are from the Fermi level, and states are counted down to −12 eV, or −17 for W 5d and Zn 3d. A shell may have gaps between its marks, so its centre is a mean and needn't be a level. Weight in a distant band can pull a mark far out, and the centre too.", "Densities of states are of both spins, and are converged to about 5%, except beside narrow peaks and in dips. Those at the Fermi level are averaged over about 0.1 eV, so beside a steep edge they take in its tail.", "The rest of the states lies in shells that aren't named, such as most elements' outer s, or in no orbital, as between the atoms. Most metals' empty p shells aren't projected on, so their neighbours' counts and shares take in part of that weight.", "These states are calculated without spin–orbit coupling, which would split Ir 5d and W 5d."], "structure": {"cell": {"a": 2.825, "c": 7.157}, "sites": [["W", "1a", 0, 0, 0], ["Ir", "2h", 0.5, 0.5, 0.2542], ["Zn", "1b", 0, 0, 0.5]], "relaxed_in": "r²SCAN", "starting_structure": "a calculated one from the Alexandria database"}, "values": {"filled_shells": {"W 5d": {"electrons_per_atom": 4.8, "centre_eV": -3.36, "lower_mark_eV": -6.0, "upper_mark_eV": -0.7}, "Ir 5d": {"electrons_per_atom": 8.1, "centre_eV": -3.17, "lower_mark_eV": -6.0, "upper_mark_eV": -0.9}, "Zn 3d": {"electrons_per_atom": 10.0, "centre_eV": -7.22, "lower_mark_eV": -7.7, "upper_mark_eV": -6.0}}, "states_at_the_fermi_level_per_eV_per_atom": 0.42, "mean_states_per_eV_per_atom_in_ranges_from_the_fermi_level": {"−1.5 to 0 eV": 0.8, "−0.3 to 0 eV": 0.51, "0 to 0.3 eV": 0.35, "0 to 1.5 eV": 0.37}, "shares_at_the_fermi_level_percent": {"Ir 5d": 49, "W 5d": 35, "Zn 3d": 1, "the rest": 15}, "states_at_the_fermi_level_per_eV_per_atom_of_its_element": {"W 5d": 0.59, "Ir 5d": 0.42, "Zn 3d": 0.016}}, "ground_state": {"method": "r²SCAN", "program": "our DFT code", "energy_above_hull_meV_per_atom": 0, "magnetic_order": "none"}, "notes_on_the_results": {"notes": ["Within 1.5 eV of the Fermi level the density of states, per eV and atom and averaged over about 0.1 eV, is highest (1.07) at the lower end of that range. Within 1.5 eV of the Fermi level it is lowest (0.27) at +0.60 eV."]}, "run_times": {"this_property": ["Our DFT code, r²SCAN single point with density of states (4 atoms, 845 k-points, 4,761-point k-mesh for the density of states): 22 s on 4 vCPUs (AMD EPYC)."]}}